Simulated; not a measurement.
{"formula": "AlMo4S8", "space_group": "F-43m", "property": "electronic permittivity and Born charges", "method": {"name": "HSE06 perturbation theory, with the ions held, on the structure from r²SCAN, in its magnetic order and averaged over that order's domains", "program": "dft", "known_error": "In our tests of HSE06 on 15 magnetic insulators, beside four in which it gave no value or didn't finish, the electronic permittivity was typically 6% from the measured one, and no crystal's mean error was much over 10%, except in two compounds of Eu, whose values were 20 and 51% too high, but no tested crystal had a moment on a 4d or 5d metal."}, "notes": ["The indices and the reflectance, at normal incidence, hold well below the gap and above the vibrations, and the polarisability is by Clausius and Mossotti's relation.", "Tensors have x along a and y in the plane of a and b, and a Born tensor is that of the atom at its site's listed position, with a row for each direction of the field. An element's sites are numbered in the structure's order.", "The structure's stability wasn't tested in HSE06.", "The remaining notes are on the crystal's structure and ground state.", "r²SCAN can choose the wrong magnetic order, or give one to a crystal that really has none."], "caution": "Some of these results are doubtful; see the notes after them.", "structure": {"cell": {"a": 9.786}, "sites": [["Al", "4a", 0, 0, 0], ["Mo", "16e", 0.3984, 0.3984, 0.3984], ["S", "16e", 0.134, 0.134, 0.134], ["S", "16e", 0.6332, 0.6332, 0.6332]], "relaxed_in": "r²SCAN", "starting_structure": "a measured one from the Crystallography Open Database"}, "values": {"electronic_permittivity": 9.16, "refractive_index": 3.03, "principal_refractive_indices": [3.027, 3.027, 3.027], "birefringence": 0.0, "reflectance_below_the_gap": 0.253, "electronic_polarisability_Å3_per_formula_unit": 40.9, "electronic_permittivity_tensor": [[9.16, 0, 0], [0, 9.16, 0], [0, 0, 9.16]], "born_charges_e": [{"site": "Al", "mean": 2.56}, {"site": "Mo", "mean": 0.64, "tensor": [[0.64, 0.42, 0.42], [0.42, 0.64, 0.42], [0.42, 0.42, 0.64]]}, {"site": "S1", "mean": -1.4, "tensor": [[-1.4, -0.07, -0.07], [-0.07, -1.4, -0.07], [-0.07, -0.07, -1.4]]}, {"site": "S2", "mean": 0.11, "tensor": [[0.11, -0.16, -0.16], [-0.16, 0.11, -0.16], [-0.16, -0.16, 0.11]]}]}, "ground_state": {"method": "r²SCAN", "program": "dft", "energy_above_hull_meV_per_atom": 0, "magnetic_order": "ferromagnetic", "kind_of_order_is_decided_in_this_method": false}, "notes_on_the_results": {"notes": ["Where the gap without exact exchange is narrow or closed, as it is here, HSE06's electronic permittivity can be far off.", "The remaining notes are on the crystal's structure and ground state.", "The magnetic order is undecided, since the lowest states are too close to rank with confidence.", "A distortion to a lower symmetry strains the crystal by up to 1.2% and shifts atoms by up to 0.05 Å, which is averaged out in the structure that is given.", "In r²SCAN, a gap as narrow as this crystal's is often half the real one, or less."]}, "run_times": {"this_property": ["HSE06 single point (13 atoms, 50 k-points, spin-polarised): 93 s on 16 vCPUs (AMD EPYC).", "HSE06 DFPT permittivity and Born charges with their ground state (13 atoms, 50 k-points, 144-point k-mesh for the field's response in a reduced basis, 2×2×2 k-mesh for the exact exchange in that response, spin-polarised): 77 min on 32 vCPUs (Intel Xeon).", "Together these used 42 vCPU-hours."]}}